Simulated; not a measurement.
{"step": "Ru(cyclo[CCHCHCHCH])(C2H5)(CO)2* → Ru(C2H5)(CO)2* + cyclo[CCHCHCHCH]*", "face": "Ru(10-15)", "about": "Part of a network of reactions for the thermal atomic layer deposition of Ru on itself. The slab was cut from the crystal at rev-vdW-DF2's lattice (a = 2.711, c = 4.276 Å), and is 7.2 Å thick, with its lowest 50% of atoms held. It has narrow (0001) terraces, between steps of both close-packed sorts. In rev-vdW-DF2's tests of this slab with Cl, CO and an adatom, a finer k-mesh than the energies' moved an energy of adsorption by up to 0.01 eV (0.6%), a wider cell (where the site was the same) by 0.01 eV (0.6%), and more held layers by 0.13 eV (7.0%), where the percentages are of those energies' mean size.", "method": "Plane-wave PAW DFT in our DFT code. rev-vdW-DF2 made the structures and vibrations, from starts that learned potentials proposed, and r²SCAN+rVV10, optB88-vdW and RPBE are single points on those structures. optB88-vdW is close kin to rev-vdW-DF2, so their agreement shows little, and RPBE has no dispersion, so it binds large fragments too weakly. A star marks what is adsorbed. Each fragment is alone in its cell on a clean face, where a film that grows is crowded and rough. Energies are electronic, with no zero-point energy unless they say so. The slab is Ru100, with its lowest 50 atoms held, in a cell of 1.69 nm² by 25 Å, with a dipole correction. Its k-mesh is 2×2 shifted for structures and 2×2 shifted for energies, which are extrapolated from a Gaussian smearing of 0.2 eV. Each energy had a search for lower electronic states. rev-vdW-DF2's also tested for a magnet, and the other methods have spin only where it found one. Wavenumbers are with the slab held still, so by the reduced mass the stretch of a bond to one of its atoms is too low, by up to about half where that atom is much the lighter. Reactants and products are each at their lowest found, and apart, from runs that aren't among those timed here. Atoms count as bonded within 1.22 times the sum of their covalent radii plus 0.1 Å, and hollows of different stacking aren't told apart.", "search": "The learned potential PET-MAD began 32 scans, and refined the lowest, which it also tried at 24 other places. Another learned potential climbed from 32 copies of the lowest tops. DFT tried 3 of the lowest paths, and a lower one may exist. Moves between sites and conformers are taken to be faster than the step. One calculator jumped between all these structures, which is the likely cause of any warning on its trajectory's energy.", "known_errors": ["Against 15 barriers of small molecules on Ru, Rh, Ir and NiAl, derived from measurements (three are those of functionals that match molecular beams, one of them RPBE), the mean absolute error was 0.41 eV (46% of the mean size) in rev-vdW-DF2, 0.50 (55%) in r²SCAN+rVV10, 0.35 (39%) in optB88-vdW and 0.16 (18%) in RPBE. On average rev-vdW-DF2 put the 7 from the gas 0.56 eV (77%) too low, the 5 splittings on the surface 0.29 eV (31%) too low and the 3 recombinations 0.28 eV (22%) too high. In rev-vdW-DF2, 29 differences between them of over 0.2 eV (0.87 on average) were 58% off, and 86% had the right sign. So rev-vdW-DF2 missed our pass mark (0.2 eV and 25%, with differences under 50% off and 85% right in sign). RPBE met it. Trends between faces are barely tested. No measured case had a halogen, a precursor or a large ligand, or was on Mo or a silicide.", "In all 26 whole reactions that were checked against tabulated enthalpies (of metal halides, carbonyls and RuO₄), all four methods put the way from the gaseous precursor to the film too far uphill, by a mean 1.6 to 1.9 eV a molecule (47% to 57% of the mean size). Their spread doesn't show this error, and how it's shared among the steps is unknown.", "A random 162 steps were searched again on PET-MAD alone, about three times as hard and from another seed. In rev-vdW-DF2 its top was over 0.1 eV lower (about 14% of a typical barrier) in 24, and that much higher in 11. Only 10 of the lower ones were converged saddles that lead to the products, and those were at most 0.5 eV lower.", "As a test of the program alone, VASP made r²SCAN+rVV10 single points on the same structures for 1099 steps of smaller fragments without spin. Its barriers differed from our DFT code's by a mean 0.004 eV (0.6% of their mean size), and by at most 0.03."], "outcome": "The top is a saddle that was converged on DFT's forces, with a negative curvature along its mode. DFT relaxations from its two sides gave the structures before and after it. Those could stop at 0.05 eV/Å, so either may be a shelf and no true minimum.", "top_above_the_reactants_eV": {"rev-vdW-DF2": 0.73, "r²SCAN+rVV10": 0.82, "optB88-vdW": 0.53, "RPBE": -0.02, "range": "0.84 eV, 160% of their mean size (0.29 eV without RPBE)"}, "reaction_energy_eV": {"rev-vdW-DF2": -0.71, "r²SCAN+rVV10": -0.8, "optB88-vdW": -0.72, "RPBE": -0.95, "range": "0.24 eV, 30% of their mean size (0.09 eV without RPBE)", "signs": "agree"}, "rates": {"about": "By transition-state theory, at kT/h over the highest in free energy of the top and the two sides, with no tunnelling, diffusion or count of equivalent paths. Where two fragments meet, a constant is per site, and is to be multiplied by both coverages. The adsorbate's atoms vibrate harmonically on a rigid slab, with imaginary modes and those under 50 cm⁻¹ raised to that, which understates the entropy of what is loosely bound.", "°C": [200, 300, 400], "forward": {"rev-vdW-DF2_zero_point_change_to_the_top_eV": 0.1, "rev-vdW-DF2_prefactor_over_the_top_at_300_°C_per_s": "4.9e+13", "log10_rate_constant_per_s": {"rev-vdW-DF2": [4.8, 6.4, 7.5], "r²SCAN+rVV10": [3.8, 5.6, 6.8], "optB88-vdW": [7.0, 8.2, 9.0], "RPBE": [12.8, 12.9, 13.1], "range": [9.0, 7.3, 6.3], "range_without_RPBE": [3.2, 2.6, 2.2]}}, "backward": {"rev-vdW-DF2_zero_point_change_to_the_top_eV": 0.13, "rev-vdW-DF2_prefactor_over_the_top_at_300_°C_per_s": "9.3e+12", "log10_rate_constant_per_s": {"rev-vdW-DF2": [-3.7, -0.8, 1.2], "r²SCAN+rVV10": [-5.7, -2.4, -0.2], "optB88-vdW": [-1.7, 0.9, 2.6], "RPBE": [1.7, 3.6, 5.0], "range": [7.4, 6.0, 5.2], "range_without_RPBE": [4.0, 3.3, 2.8]}}}, "in_rev-vdW-DF2": {"apart": {"Ru(cyclo[CCHCHCHCH])(C2H5)(CO)2*": "Ru to 5 Ru; C to 1 Ru (×6); C to 2 Ru; C to 3 Ru; O to 1 Ru", "Ru(C2H5)(CO)2*": "Ru to 5 Ru; C to 1 Ru (×3); O to 1 Ru", "cyclo[CCHCHCHCH]*": "C to 3 Ru; C to 2 Ru (×2); C to 1 Ru (×2)"}, "along_the_path": {"before": {"eV_against_the_top_on_the_structures_mesh": -0.28, "parting_Ru1–C9_Å": 2.12, "bonded": "Ru to 5 Ru; C to 1 Ru (×7); O to 1 Ru"}, "top": {"eV_against_the_top_on_the_structures_mesh": 0.0, "parting_Ru1–C9_Å": 2.62, "bonded": "Ru to 5 Ru; C to 2 Ru; C to 1 Ru (×6)"}, "after": {"eV_against_the_top_on_the_structures_mesh": -0.29, "parting_Ru1–C9_Å": 3.6, "bonded": "Ru to 5 Ru; C to 2 Ru; C to 1 Ru (×6); O to 1 Ru (×2)"}}, "at_the_top": {"bonds_to_the_slab_Å": {"Ru1–Ru(s)": [2.72, 2.78, 2.84, 2.88, 2.89], "C9–Ru(s)": [2.08, 2.36], "C10–Ru(s)": [2.25], "C12–Ru(s)": [2.25], "C14–Ru(s)": [2.27], "C16–Ru(s)": [2.35], "C18–Ru(s)": [2.03], "C20–Ru(s)": [2.08]}, "own_bonds_Å": {"Ru1–C2": 2.17, "C2–C5": 1.52, "C9–C10": 1.46, "C10–C12": 1.44, "C12–C14": 1.43, "C9–C16": 1.47, "C14–C16": 1.43, "Ru1–C18": 1.98, "C18–O19": 1.23, "Ru1–C20": 1.96, "C20–O21": 1.2}, "bader_charge_e": -1.0, "bader_charges_e": {"Ru1": 0.52, "C2": -0.12, "C5": 0.03, "C9": -0.3, "C10": -0.12, "C12": -0.11, "C14": -0.09, "C16": -0.12, "C18": 0.59, "O19": -1.11, "C20": 0.68, "O21": -1.1}, "work_function_eV": {"clean": 4.87, "with_it": 4.71}, "d_band_centre_of_the_bonded_atoms_when_clean_eV": -1.43, "largest_move_of_a_slab_atom_Å": 0.2, "wavenumbers_cm-1": "78i 48 64 81 90 97 118 123 130 142 171 188 220 226 246 264 304 347 364 376 401 418 444 455 544 548 557 679 768 778 785 791 830 866 896 936 949 994 996 1034 1056 1121 1140 1210 1238 1281 1340 1349 1368 1417 1429 1435 1519 1673 2902 2946 2978 3002 3023 3024 3103 3108 3142", "structure_Å": "Ru1 0.00 0.00 0.95; C2 -0.08 -0.18 3.10; H3 0.93 0.14 3.42; H4 -0.81 0.54 3.50; C5 -0.40 -1.59 3.56; H6 -1.42 -1.90 3.27; H7 -0.36 -1.64 4.66; H8 0.30 -2.34 3.17; C9 2.21 -1.34 1.36; C10 2.06 -2.79 1.33; H11 1.15 -3.32 1.02; C12 3.20 -3.42 1.93; H13 3.30 -4.49 2.13; C14 4.12 -2.39 2.30; H15 5.07 -2.53 2.80; C16 3.51 -1.13 2.00; H17 3.95 -0.17 2.26; C18 -1.95 -0.25 1.18; O19 -2.97 -0.11 1.84; C20 -0.07 1.91 1.37; O21 -0.58 2.78 2.03; Ru(s) -0.69 1.30 -1.53; Ru(s) 0.62 -1.10 -1.54; Ru(s) -1.92 -0.99 -0.71; Ru(s) 1.32 2.34 -0.12; Ru(s) 2.62 0.03 -0.15; Ru(s) 3.86 -2.40 0.04"}}, "notes": ["Whatever has over nine atoms other than H is in a wider cell than the rest. Each energy is taken against its own cell's clean slab."], "doubts": ["Some of these results are doubtful; see the notes after them."], "notes_on_the_results": {"doubts": ["Ru(cyclo[CCHCHCHCH])(C2H5)(CO)2* has a ring that lies on the slab, and holds its Ru by only one carbon, so it's well on the way to splitting."]}, "run_times": ["a search for a fragment's poses with the learned potential PET-MAD (121 atoms): 1,583 s on 16 vCPUs (AMD EPYC).", "a search for a step's saddles with the learned potential PET-MAD (121 atoms): 3,869 s on 16 vCPUs (Intel Xeon).", "rev-vdW-DF2 search for a saddle and its ends in our DFT code, with the learned potential PET-MAD choosing the steps, 2 runs (121 atoms): 2,036 to 2,276 s each on 16 vCPUs (Intel Xeon).", "rev-vdW-DF2 relaxation of a slab in our DFT code (100 atoms): 60 s on 16 vCPUs (AMD EPYC).", "rev-vdW-DF2 single point on a slab in our DFT code, with a search for lower electronic states, 3 runs (100 to 121 atoms): 44 to 2,078 s each on 16 vCPUs (AMD EPYC, Intel Xeon).", "r²SCAN+rVV10 single point on a slab in our DFT code, with a search for lower electronic states, 2 runs (100 to 121 atoms): 226 to 852 s each on 16 vCPUs (AMD EPYC, Intel Xeon).", "optB88-vdW single point on a slab in our DFT code, with a search for lower electronic states, 2 runs (100 to 121 atoms): 54 to 144 s each on 16 vCPUs (AMD EPYC, Intel Xeon).", "RPBE single point on a slab in our DFT code, with a search for lower electronic states, 2 runs (100 to 121 atoms): 59 to 99 s each on 16 vCPUs (Intel Xeon).", "searches for saddles and their ends with a learned potential, and not DFT (121 atoms): 65 s on one shared H100.", "rev-vdW-DF2 force constants of an adsorbate by finite differences in our DFT code, 4 runs (121 atoms): 1,356 to 3,129 s each on 16 vCPUs (AMD EPYC, Intel Xeon)."]}